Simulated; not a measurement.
{"formula": "YbHgO2", "space_group": "R-3m", "property": "plasma frequency and Fermi velocity", "method": {"name": "r²SCAN", "program": "The DFT code and BoltzTraP2 26.3.1", "known_error": "In our tests on 28 metals, its plasma frequencies missed the measured ones by 13% in the median and were mostly too high, most of all in the magnets Fe and FeSn, at 1.7 and 2.6 times the measured."}, "notes": ["BoltzTraP2 interpolated the bands from 1603 irreducible k-points. The sums over the Fermi surface are at 300 K, without spin–orbit coupling, averaged over magnetic domains. The plasma frequency is Drude's, unscreened. All electrons are taken to have one mean free path λ, which isn't calculated. Correlations that make electrons heavier are left out.", "These are the figures of the magnetic order that is given, and can change much with that order.", "The remaining notes are on the crystal's structure and ground state.", "r²SCAN binds trivalent Yb too weakly, by about 0.6 eV for each Yb atom beyond its usual error, and divalent YbCl₂ by 0.4, in our tests against measurement. It also puts Yb's filled 4f levels too high, which narrows the gap of a compound of divalent Yb or closes it.", "r²SCAN can give a metal moments that are too large, or that the real one lacks, and can choose the wrong order."], "caution": "The crystal's structure or ground state is in some doubt; see the notes after the results.", "values": {"plasma_frequency_eV": 2.02, "rms_fermi_velocity_1e5_m_per_s": 2.74, "resistivity_times_mean_free_path_1e-16_ohm_m2": 35.8, "lowest_plasma_frequency_eV": 1.06, "highest_plasma_frequency_eV": 2.35, "resistivity_times_mean_free_path_along_best_axis_1e-16_ohm_m2": 26.6, "resistivity_times_mean_free_path_along_worst_axis_1e-16_ohm_m2": 116}, "structure": {"cell": {"a": 3.416, "c": 20.039}, "sites": [["Yb", "3a", 0, 0, 0], ["Hg", "3b", 0, 0, 0.5], ["O", "6c", 0, 0, 0.3869]], "relaxed_in": "r²SCAN", "starting_structure": "a calculated one from the Alexandria database"}, "ground_state": {"method": "r²SCAN", "program": "dft", "energy_above_hull_meV_per_atom": 193, "magnetic_order": "antiferromagnetic"}, "notes_on_the_results": {"notes": ["The plasma frequency is 2.35 eV in the ab plane and 1.06 along c, with a root mean square of 2.02. On their own k-mesh, these sums have 0.35 states per eV and atom at the Fermi level.", "The resistivity times λ is 26.6 × 10⁻¹⁶ Ω m² in the ab plane and 116 along c, with a harmonic mean of 35.8.", "The remaining notes are on the crystal's structure and ground state.", "With an open 4f shell on Yb, the crystal may really have a gap: in our tests r²SCAN left none in NaYbS₂, to which HSE06 gave 2.2 eV."]}, "run_times": {"this_property": ["r²SCAN single point with band energies, 11 runs (16 atoms, 800 k-points, spin-polarised): from 58 s to 3.2 min (both of those: bands at 401 k-points) on 16 vCPUs, summing to 21 min.", "BoltzTraP2, band interpolation and Boltzmann transport, 4 runs (16 atoms, 12 bands): from 3 s (87 irreducible k-points) to 12 s (1,603 irreducible k-points) on 4 vCPUs (AMD EPYC), summing to 22 s.", "Together these used 5.5 vCPU-hours."]}}